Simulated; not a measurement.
{"formula": "Gd2TeO6", "space_group": "P2_12_12_1", "property": "Mössbauer parameters", "of": {"nucleus": "155Gd"}, "method": {"name": "r²SCAN", "program": "dft", "known_error": "In our tests its isomer shifts missed 17 measured ones by 0.02 mm/s on average, of a range of 0.7."}, "notes": ["The parameters are for atoms at rest. Velocities are for the γ ray of 86.5 keV. The coupling is eQVzz, for the ground level's tabulated quadrupole moment Q of +1270 mb (Stone, IAEA, INDC(NDS)-0833, 2021). A site's number counts its element's sites in the structure's order.", "The isomer shift is against a source in SmPd₃, from the density at the nucleus by a straight line that is fitted to the measured shifts of 17 sites. Thirteen of those sites are in closely related silicides, and none is in an oxide. In our tests on three metals, Vzz was 0.4 to 1.6 times the measured one.", "Spin–orbit coupling is left out, which can move the gradients at and beside Gd and Te. In our tests it moved some heavy elements' by next to nothing, and Bi's in Bi₂Se₃ by over half.", "The gradients are those of the magnetic state, whose order, uneven filling of the orbitals or slight distortion can give a site a gradient or an asymmetry that the structure's symmetry forbids.", "Where the asymmetry is near 1, the signs and Vzz's axis say little.", "The remaining notes are on the crystal's structure and ground state.", "The gap in r²SCAN is typically 20 to 30% too narrow, by our tests.", "r²SCAN can choose the wrong magnetic order, or give one to a crystal that really has none."], "caution": "The crystal's structure or ground state is in some doubt; see the notes after the results.", "values": {"sites": {"Gd1": {"isomer_shift_mm_per_s": 0.52, "quadrupole_coupling_mm_per_s": 5.51, "Vzz_1e21_V_per_m2": 12.5, "asymmetry": 1.0}, "Gd2": {"isomer_shift_mm_per_s": 0.56, "quadrupole_coupling_mm_per_s": -5.43, "Vzz_1e21_V_per_m2": -12.3, "asymmetry": 0.51, "Vzz_axis": "at 33° to its shortest bond (to O)"}}, "mean_isomer_shift_mm_per_s": 0.54}, "structure": {"cell": {"a": 5.333, "b": 9.181, "c": 10.048}, "sites": [["Gd", "4a", 0.0225, 0.104, 0.0388], ["Gd", "4a", 0.0363, 0.2172, 0.6358], ["Te", "4a", 0.0401, 0.4952, 0.1467], ["O", "4a", 0.0798, 0.8474, 0.4726], ["O", "4a", 0.1663, 0.9474, 0.2056], ["O", "4a", 0.1845, 0.639, 0.2601], ["O", "4a", 0.1863, 0.6392, 0.6783], ["O", "4a", 0.2273, 0.113, 0.431], ["O", "4a", 0.2448, 0.5852, 0.0071]], "relaxed_in": "r²SCAN", "starting_structure": "a measured one from the Crystallography Open Database"}, "ground_state": {"method": "r²SCAN", "program": "dft", "energy_above_hull_meV_per_atom": 0, "magnetic_order": "antiferromagnetic", "kind_of_order_is_decided_in_this_method": false}, "notes_on_the_results": {"notes": ["At Gd1 the asymmetry is so near 1 that the quadrupole coupling and Vzz have no sign.", "No hyperfine field is given, since in our tests at Eu and Gd its contact part was 3 to 8 times the whole measured field.", "The remaining notes are on the crystal's structure and ground state.", "The magnetic order is undecided, since the lowest states are too close to rank with confidence."]}, "run_times": {"this_property": ["r²SCAN single point with electric field gradients (36 atoms, 90 k-points, spin-polarised): 3.2 min on 16 vCPUs (AMD EPYC)."]}}